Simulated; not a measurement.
{"formula": "Cs3Tb2DyTe6", "space_group": "C2/m", "property": "band gap", "method": {"name": "HSE06, without phonons or spin–orbit coupling, but for the values that name the coupling", "program": "our DFT code", "known_error": "In our tests on six semiconductors with 4f electrons in the core, HSE06's gap was narrower than the measured one, mostly an edge of absorption, by 0.35 eV on average and by up to 0.6."}, "notes": ["HSE06's band edges were sought on its k-mesh, at points where the ground state's bands lie at or near their edges, and where its own levels pointed to a narrower gap. So a place that symmetry doesn't fix is usually taken from those bands, and is only rough.", "Real 4f levels can lie within the gap, and absorb light below it.", "Coordinates of k are in the reciprocal axes of the conventional cell.", "The remaining notes are on the crystal's structure and ground state.", "Tb and Dy are calculated as trivalent, with their 4f electrons held in the core, so those moments and levels are left out. Their PAW files are pslibrary's, regenerated with an added f projector that was set by agreement with VASP.", "The ground state's values with spin–orbit coupling are our DFT code's without it, plus the changes that VASP finds in r²SCAN, since our DFT code can't add it with our PAW files that hold 4f electrons in the core."], "caution": "The crystal's structure or ground state is in some doubt; see the notes after the results.", "values": {"band_gap_eV": 1.88, "gap_type": "indirect", "valence_top_at": "Γ", "conduction_bottom_at": "zone-boundary point k = (0.5, 0.5, −0.5)", "least_direct_gap_eV": 2.52, "least_direct_gap_at": "near k = (0.52, 0.29, −0.46)", "band_gap_with_spin_orbit_eV": 1.58, "least_direct_gap_with_spin_orbit_eV": 2.38}, "structure": {"cell": {"a": 7.796, "b": 13.503, "c": 9.231, "beta": 106.35}, "sites": [["Cs", "2a", 0, 0, 0], ["Cs", "4g", 0, 0.3329, 0], ["Tb", "4h", 0, 0.1666, 0.5], ["Dy", "2d", 0, 0.5, 0.5], ["Te", "4i", 0.2317, 0, 0.6919], ["Te", "8j", 0.23, 0.3339, 0.6917]], "relaxed_in": "r²SCAN+rVV10", "starting_structure": "a calculated one from the Alexandria database"}, "ground_state": {"method": "r²SCAN+rVV10", "program": "our DFT code", "energy_above_hull_meV_per_atom": 2, "band_gap_eV": 1.5, "band_gap_with_spin_orbit_eV": 1.2, "magnetic_order_without_4f_moments": "none"}, "notes_on_the_results": {"notes": ["The gap with spin–orbit coupling is HSE06's, less the 0.30 eV that the coupling takes from the gap in VASP's r²SCAN on this structure. That is only an estimate, and may be too wide, since VASP's band edges weren't searched for. The least direct gap with it is estimated in the same way. The coupling can't be added in our DFT code, since our PAW files with 4f electrons in the core are only scalar-relativistic.", "The remaining notes are on the crystal's structure and ground state.", "The ground state's band edges weren't searched for again with spin–orbit coupling, so its gap with that may be too wide."]}, "run_times": {"this_property": ["Our DFT code, HSE06 single point with band energies (12 atoms, 3×3×3 k-mesh, bands at 6 k-points): 4.5 min on 16 vCPUs (Intel Xeon)."]}}